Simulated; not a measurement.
{"formula": "Fe3O4", "space_group": "Imma", "property": "band gap", "method": {"name": "HSE06, without phonons or spin–orbit coupling", "program": "dft", "known_error": "In our tests on 44 magnetic insulators of 3d metals, HSE06 missed the measured gap, mostly an edge of absorption, by 0.7 eV on average, and was usually too wide."}, "notes": ["The least direct gap is taken within one spin.", "HSE06 can hold up moments and open a false gap in a compound that is really a metal, as many with one d electron or a mixed valence are.", "Coordinates of k are in the reciprocal axes of the conventional cell.", "The remaining notes are on the crystal's structure and ground state.", "r²SCAN+U can choose the wrong magnetic order, or give one to a crystal that really has none."], "values": {"band_gap_eV": 0.84, "gap_type": "indirect", "valence_top_at": "zone-boundary point k = (0, 0, 1)", "conduction_bottom_at": "Γ", "least_direct_gap_eV": 0.98, "least_direct_gap_at": "zone-boundary point k = (0, 0, 1)", "sizes_of_the_largest_moments_within_atomic_spheres_μB": {"Fe": 4.0}}, "measured": ["Measured on Fe3O4 (Fd-3m): ordered moment 4 μB (powder, for Fe, 298 K, A (tetrahedral) site, room temperature uncertain).", "Measured on Fe3O4 (Fd-3m): ordered moment 3.82 μB (single crystal, for Fe, 298 K, A (tetrahedral) site, 1.2% Ti, room temperature uncertain).", "Measured on Fe3O4 (Fd-3m): ordered moment 3.7 μB (powder, for Fe, 298 K, B (octahedral) site, room temperature uncertain)."], "structure": {"cell": {"a": 5.914, "b": 5.979, "c": 8.506}, "sites": [["Fe", "4a", 0, 0, 0], ["Fe", "4c", 0.25, 0.25, 0.25], ["Fe", "4e", 0, 0.25, 0.6309], ["O", "8h", 0, 0.0041, 0.2382], ["O", "8i", 0.2358, 0.25, 0.9982]], "relaxed_in": "r²SCAN+U (U = 2.5 eV on Fe)", "starting_structure": "a calculated one from the Materials Project"}, "ground_state": {"method": "r²SCAN+U", "program": "dft", "energy_above_hull_meV_per_atom": 0, "band_gap_eV": 0.46, "magnetic_order": "ferrimagnetic"}, "notes_on_the_results": {"notes": ["Both edges belong to the minority spin."]}, "run_times": {"this_property": ["HSE06 single point, 2 runs (14 atoms, 48 k-points, spin-polarised): 3.6 to 7.8 min each on 16 vCPUs.", "PBEsol+U single point, 2 runs (14 atoms, 16 k-points, spin-polarised): 7 s each on 4 vCPUs (AMD EPYC).", "PBEsol+U search for the lowest filling of the orbitals (14 atoms, 16 k-points, spin-polarised, light settings): 23 s on 4 vCPUs (AMD EPYC).", "Together these used 3.1 vCPU-hours."]}}